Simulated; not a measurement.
{"formula": "BaSr2Ca9", "space_group": "P4/mmm", "property": "magnetic moments under pressure", "method": {"name": "r²SCAN, from cells of slightly less and more volume with the shape and atoms relaxed, at 0 K", "program": "dft", "known_error": "In our tests of r²SCAN on three strongly magnetic metals, the net moment's fall with pressure was within 12% of the measured one in two of them, but three times too small in YFe₂, and in 29 crystals whose d ln m/d ln V was 1 or more, another meta-GGA found no magnetic order in half, and typically differed by a factor of two in the rest."}, "caution": "Some of these results are doubtful; see the notes after them.", "values": {"log_moment_slope_with_log_volume": 3.06, "hydrostatic_bulk_modulus_GPa": 15.2}, "structure": {"cell": {"a": 5.723, "c": 17.263}, "sites": [["Ba", "1a", 0, 0, 0], ["Sr", "2g", 0, 0, 0.3355], ["Ca", "1c", 0.5, 0.5, 0], ["Ca", "2e", 0, 0.5, 0.5], ["Ca", "2h", 0.5, 0.5, 0.3358], ["Ca", "4i", 0, 0.5, 0.1711]], "relaxed_in": "r²SCAN", "starting_structure": "a calculated one from the Alexandria database"}, "ground_state": {"method": "r²SCAN", "program": "dft", "energy_above_hull_meV_per_atom": 28, "magnetic_order": "ferromagnetic", "kind_of_order_is_decided_in_this_method": false}, "notes_on_the_results": {"notes": ["With 2% less and more volume (steps of 0.02 in ln V), and the shape and atoms relaxed, in the same magnetic order, the pressure changes by +0.31 and −0.29 GPa, which is a bulk modulus of 15.2 GPa. Each 1% of volume changes a by 0.33% and c by 0.34%.", "The integral of the spin density's size, which is 0.14 μB per atom, changes by −7.00% when squeezed and by +5.24% when stretched, so d ln m/d ln V is 3.06. The net moment changes by −0.108 and +0.076 μB per formula unit.", "Its elastic constants didn't settle whether the structure is mechanically stable, and these results are for it with its symmetry kept.", "The remaining notes are on the crystal's structure and ground state.", "DFT often gives a metal weak moments that the real one lacks, so this one's may not be real."]}, "run_times": {"this_property": ["r²SCAN relaxation in a fixed cell, 7 runs (12 atoms, 144 k-points, spin-polarised): from 25 s (1 step) to 2.1 min (3 steps) on 16 vCPUs, summing to 7.4 min."]}}